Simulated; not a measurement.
{"formula": "Bi3As", "space_group": "Pmm2", "property": "electric field gradients and quadrupole couplings", "method": {"name": "r²SCAN+rVV10", "program": "dft", "known_error": "In our tests on 74 crystals, 83 quadrupole couplings of various elements lay typically 10% from the measured ones, and within 25% four times in five, though small ones can be far off."}, "notes": ["The gradients are for atoms at rest. Vzz is the tensor's principal value of largest size. A coupling is the size of eQVzz/h, for the isotope's tabulated quadrupole moment Q (Stone, IAEA, INDC(NDS)-0833, 2021, and for Bi arXiv:2503.19488). A site's number counts its element's sites in the structure's order. The gradients are calculated with harder PAW data than usual, which can change the gradients at elements other than Bi by about a tenth.", "Spin–orbit coupling is left out, which can move the gradients at and beside Bi. In our tests it moved some heavy elements' by next to nothing, and Bi's in Bi₂Se₃ by over half."], "caution": "Some of these results are doubtful; see the notes after them.", "structure": {"cell": {"a": 4.287, "b": 6.219, "c": 4.833}, "sites": [["Bi", "1a", 0, 0, 0], ["Bi", "1b", 0, 0.5, 0.1226], ["Bi", "1c", 0.5, 0, 0.5674], ["As", "1d", 0.5, 0.5, 0.4986]], "relaxed_in": "r²SCAN+rVV10", "starting_structure": "a calculated one from the Alexandria database"}, "values": {"sites": {"Bi1": {"Vzz_1e21_V_per_m2": -2.7, "asymmetry": 0.67, "Vzz_axis": "along a", "isotope": "209Bi", "quadrupole_coupling_size_MHz": 27.6, "highest_NQR_line_MHz": 4.42}, "Bi2": {"Vzz_1e21_V_per_m2": 12.9, "asymmetry": 0.62, "Vzz_axis": "along a", "isotope": "209Bi", "quadrupole_coupling_size_MHz": 131, "highest_NQR_line_MHz": 21.2}, "Bi3": {"Vzz_1e21_V_per_m2": 28.4, "asymmetry": 0.17, "Vzz_axis": "along b (towards a neighbouring As)", "isotope": "209Bi", "quadrupole_coupling_size_MHz": 290, "highest_NQR_line_MHz": 48.2}, "As": {"Vzz_1e21_V_per_m2": 4.29, "asymmetry": 0.54, "isotope": "75As", "quadrupole_coupling_size_MHz": 32.3, "highest_NQR_line_MHz": 16.9}}}, "ground_state": {"method": "r²SCAN+rVV10", "program": "dft", "energy_above_hull_meV_per_atom": 66, "magnetic_order": "none"}, "notes_on_the_results": {"notes": ["At Bi1, a coarser mesh of k-points changes the gradient by 11%.", "By Löwdin's projections, Bi1's p orbital along the axis of Vzz holds 1.05 electrons, and the two across it 1.06 each on average; Bi2's p orbital along the axis of Vzz holds 0.89 electrons, and the two across it 0.98 each on average; Bi3's p orbital along the axis of Vzz holds 0.94 electrons, and the two across it 1.01 each on average. These counts move charge from anions to cations, so they compare only between sites with like neighbours, and to about 0.03 electron. In our tests an imbalance of under 0.2 electron followed the gradient poorly.", "At As, a coarser mesh of k-points may change the gradient by up to a quarter, or by 0.04 × 10²¹ V/m² where it is small.", "The remaining notes are on the crystal's structure and ground state.", "Another structure of this formula, one built by analogy with a form of Bi₃Sb, in space group R3m, lies 27 meV per atom below the crystal."]}, "run_times": {"this_property": ["r²SCAN+rVV10 single point with electric field gradients, 2 runs (4 atoms, 800 eV cutoff): 52 s (3,024 k-points) and 2.1 min (7,752 k-points) on 16 vCPUs (Intel Xeon).", "r²SCAN+rVV10 single point (4 atoms, 1,638 k-points): 9 s on 16 vCPUs (AMD EPYC).", "Together these used 50 vCPU-minutes."]}}